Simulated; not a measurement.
{"formula": "K2NaTlO3", "space_group": "P2_1/c", "property": "elastic stiffness", "method": {"name": "r²SCAN, from the stresses under strains of about 1% with the atoms relaxed, at 0 K", "program": "dft", "known_error": "In our tests of r²SCAN on semiconductors and insulators without moments, the bulk modulus was typically 6% from the measured one (167 crystals), and the shear modulus 4%, mostly too high (57)."}, "notes": ["The constants are the independent ones, in Voigt's notation, with x along a and y in the plane of a and b.", "The first three moduli are a polycrystal's, as Hill's means of Reuss's and Voigt's bounds, and they give the sound speeds and the Debye temperature. The hydrostatic bulk modulus is a single crystal's, in the limit of zero pressure. The minimum conductivity is Cahill's estimate of what vibrations alone would carry in the same solid fully disordered, at high temperature, and isn't the crystal's.", "An elastically stable crystal can still have unstable vibrations.", "The values leave out spin–orbit coupling.", "The remaining notes are on the crystal's structure and ground state.", "The gap in r²SCAN is typically 20 to 30% too narrow, by our tests."], "values": {"bulk_modulus_GPa": 38.8, "shear_modulus_GPa": 18.1, "young_modulus_GPa": 46.9, "poisson_ratio": 0.3, "elastically_stable": true, "elastic_constants_GPa": {"C11": 53.9, "C12": 32.8, "C13": 25.3, "C22": 65.1, "C23": 23.4, "C33": 69.8, "C44": 22.4, "C55": 15.8, "C66": 20.6, "C15": -6.0, "C25": -1.6, "C35": 2.2, "C46": -3.4}, "density_g_per_cm3": 4.49, "hydrostatic_bulk_modulus_GPa": 38.6, "bulk_modulus_bounds_GPa": [38.6, 39.1], "shear_modulus_bounds_GPa": [17.2, 18.9], "universal_anisotropy_index": 0.5, "bulk_over_shear_modulus": 2.15, "young_moduli_along_x_y_z_GPa": [32.2, 43.9, 55.1], "linear_compressibilities_along_x_y_z_per_TPa": [11.0, 7.11, 7.85], "longitudinal_sound_speed_km_per_s": 3.75, "transverse_sound_speed_km_per_s": 2.01, "mean_sound_speed_km_per_s": 2.24, "debye_temperature_K": 251, "minimum_lattice_thermal_conductivity_W_per_m_K": 0.61}, "structure": {"cell": {"a": 6.304, "b": 6.947, "c": 12.024, "beta": 96.18}, "sites": [["K", "4e", 0.0709, 0.1423, 0.1395], ["K", "4e", 0.4252, 0.6647, 0.8589], ["Na", "4e", 0.3602, 0.1236, 0.9126], ["Tl", "4e", 0.1443, 0.6296, 0.0928], ["O", "4e", 0.2022, 0.1016, 0.4648], ["O", "4e", 0.2415, 0.0063, 0.7454], ["O", "4e", 0.2778, 0.6191, 0.5312]], "relaxed_in": "r²SCAN", "starting_structure": "a calculated one from the Materials Project"}, "ground_state": {"method": "r²SCAN", "program": "dft", "energy_above_hull_meV_per_atom": 1, "magnetic_order": "none"}, "run_times": {"this_property": ["r²SCAN relaxation in a fixed cell for the elastic constants, 4 runs (28 atoms, 36 k-points): from 45 s (4 steps) to 70 s (5 steps) on 4 vCPUs, summing to 3.9 min.", "r²SCAN relaxation in a fixed cell for the elastic constants, 3 runs (28 atoms, 36 k-points): from 14 s to 20 s (both of those: 4 steps) on 16 vCPUs, summing to 50 s.", "r²SCAN relaxation in a fixed cell for the elastic constants, 2 runs (28 atoms, 36 k-points): 3 s (3 steps) and 4 s (4 steps) on one H100 GPU.", "Together these used 29 vCPU-minutes and 7 s of an H100."]}}